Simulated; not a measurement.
{"formula": "Tl2USe2S2", "space_group": "Immm", "property": "Bader charges", "method": {"name": "r²SCAN+rVV10, with Bader's analysis of the density", "program": "our DFT code", "known_error": "In our tests on over 100 crystals, our DFT code's and VASP's mean charges of an element differed by 0.01 e in the median, and by about 0.3 e at most, in perchlorates, where our DFT code's match a calculation with all the electrons."}, "notes": ["A Bader charge is not an oxidation state: in a salt it's usually smaller, and in an alloy it also counts how the atoms share the space.", "Our own script averages the atoms' charges, and gives any maximum of the density on a bond between two like atoms of a non-metal or metalloid to those atoms.", "The values leave out spin–orbit coupling.", "The remaining notes are on the crystal's structure and ground state.", "The ground state's two gaps alone don't show whether spin–orbit coupling has inverted the bands.", "With spin–orbit coupling a gap in r²SCAN+rVV10 is usually too narrow, unless the bands are inverted, so it needn't be nearer the real one than the gap without."], "caution": "The crystal's structure or ground state is in some doubt; see the notes after the results.", "structure": {"cell": {"a": 4.064, "b": 6.683, "c": 14.257}, "sites": [["Tl", "4i", 0, 0, 0.3442], ["U", "2b", 0, 0.5, 0.5], ["Se", "4j", 0.5, 0, 0.1842], ["S", "4g", 0, 0.2419, 0]], "relaxed_in": "r²SCAN+rVV10", "starting_structure": "a calculated one from the Alexandria database"}, "values": {"mean_charges_e": {"Tl": 0.59, "U": 2.06, "Se": -0.74, "S": -0.88}, "mean_basin_volumes_Å3": {"Tl": 28.9, "U": 18.1, "Se": 32.4, "S": 26.5}}, "ground_state": {"method": "r²SCAN+rVV10", "program": "our DFT code", "energy_above_hull_meV_per_atom": 129, "magnetic_order": "none"}, "notes_on_the_results": {"notes": ["The remaining notes are on the crystal's structure and ground state.", "In r²SCAN+rVV10, a gap as narrow as this crystal's is often half the real one, or less."]}, "run_times": {"this_property": ["Our DFT code, r²SCAN+rVV10 single point with Bader charges (7 atoms, 192 k-points): 40 s on 4 vCPUs (Intel Xeon)."]}}